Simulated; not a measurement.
{"formula": "Y3RhGa3Sn2", "space_group": "P-62m", "property": "Bader charges", "method": {"name": "r²SCAN, with Bader's analysis of the density", "program": "our DFT code", "known_error": "In our tests on over 100 crystals, our DFT code's and VASP's mean charges of an element differed by 0.01 e in the median, and by about 0.3 e at most, in perchlorates, where our DFT code's match a calculation with all the electrons."}, "notes": ["A Bader charge is not an oxidation state: in a salt it's usually smaller, and in an alloy it also counts how the atoms share the space.", "Our own script averages the atoms' charges, and gives any maximum of the density on a bond between two like atoms of a non-metal or metalloid to those atoms.", "Electrons between the atoms, as in an electride, count as an atom's unless the density has a maximum there.", "The values leave out spin–orbit coupling."], "values": {"mean_charges_e": {"Y": 1.59, "Rh": -1.32, "Ga": -0.19, "Sn": -1.45}, "mean_basin_volumes_Å3": {"Y": 16.6, "Rh": 22.8, "Ga": 19.5, "Sn": 32.5}}, "structure": {"cell": {"a": 7.241, "c": 4.32}, "sites": [["Y", "3f", 0.3893, 0, 0], ["Rh", "1a", 0, 0, 0], ["Ga", "3g", 0.7795, 0, 0.5], ["Sn", "2d", "1/3", "2/3", 0.5]], "relaxed_in": "r²SCAN", "starting_structure": "a calculated one from the Alexandria database"}, "ground_state": {"method": "r²SCAN", "program": "our DFT code", "energy_above_hull_meV_per_atom": 44, "magnetic_order": "none"}, "run_times": {"this_property": ["Our DFT code, r²SCAN single point with Bader charges (9 atoms, 588 k-points): 34 s on 4 vCPUs (AMD EPYC)."]}}